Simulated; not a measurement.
{"formula": "K2AcRu2O7", "space_group": "I4/mmm", "property": "relaxed structure and formation energy", "method": {"name": "r²SCAN", "program": "dft", "known_error": "On oxides and halides in our tests, it missed measured formation enthalpies by 0.07 eV per atom and volumes by 1% on average."}, "notes": ["A learned potential took the relaxation's first steps, and DFT finished it. No distortion of lower symmetry was looked for, except any that an order of spins or orbitals brings, so the crystal may be unstable against one.", "The values with spin–orbit coupling rest on a further run, with no atom moved and the spins started along c. All the others leave it out.", "The hull is built from a list of measured and predicted phases of these elements, in the same method. Most of those were relaxed by a learned potential and then loosely by DFT, which in a few left the potential's cell as it was.", "In our tests the cohesive energies of 22 transition metals missed by 0.4 eV per atom on average, and a compound carries its elements' errors in proportion.", "The states at the Fermi level are averaged over about 0.1 eV.", "A label such as O1 counts that element's sites, in the structure's order.", "The formation energy is relative to bcc K, fcc Ac, hcp Ru and O₂ molecules.", "Our list of phases has no other structure of this formula, so none was compared.", "Actinium has no stable isotope, so this crystal is radioactive.", "Without a U, r²SCAN can turn an insulating oxide or halide with moments into a metal.", "The magnetic orders were compared without spin–orbit coupling, which is strong on Ru, and can change which is lowest.", "r²SCAN can give a metal moments that are too large, or that the real one lacks, and can choose the wrong order."], "structure": {"cell": {"a": 3.975, "c": 21.218}, "sites": [["K", "4e", 0, 0, 0.1878], ["Ac", "2a", 0, 0, 0], ["Ru", "4e", 0, 0, 0.4015], ["O", "2b", 0, 0, 0.5], ["O", "4e", 0, 0, 0.3159], ["O", "8g", 0, 0.5, 0.0862]], "relaxed_in": "r²SCAN", "before_relaxation": {"source": "a calculated one from the Alexandria database", "space_group": "I4/mmm", "cell": {"a": 4.007, "c": 21.664}, "sites": [["K", "4e", 0, 0, 0.1884], ["Ac", "2a", 0, 0, 0], ["Ru", "4e", 0, 0, 0.402], ["O", "2b", 0, 0, 0.5], ["O", "4e", 0, 0, 0.3163], ["O", "8g", 0, 0.5, 0.0848]]}}, "values": {"formation_energy_eV_per_atom": -1.951, "energy_above_hull_meV_per_atom": 0, "cohesive_energy_eV_per_atom": 5.09, "band_gap_eV": 0.0, "states_at_fermi_level_per_eV_per_atom": 0.11, "unenhanced_sommerfeld_coefficient_mJ_per_K2_per_mol_of_atoms": 0.27, "density_g_per_cm3": 6.14, "volume_Å3_per_atom": 13.97, "magnetic_order": "antiferromagnetic", "kind_of_order_is_decided_in_this_method": true, "net_moment_μB_per_formula_unit": 0.0, "formation_energy_with_spin_orbit_eV_per_atom": -1.949, "band_gap_with_spin_orbit_eV": 0.0, "states_at_fermi_level_with_spin_orbit_per_eV_per_atom": 0.11, "dimensions_of_bonding": 3, "is_polar": false, "nearest_neighbours_Å": {"Ru–O": 1.82, "Ac–O": 2.7, "K–O": 2.72}, "neighbours": {"K": "9 O (1 at 2.72, 4 at 2.81 and 4 at 2.93 Å)", "Ac": "12 O (8 at 2.70 and 4 at 2.81 Å) [AcO₁₂ cuboctahedron]", "Ru": "6 O (1 at 1.82, 4 at 2.00 and 1 at 2.09 Å) [RuO₆ octahedron, uneven bonds, angles 83 to 97°]", "O1": "2 Ru at 2.09 Å (180° apart) and 4 Ac at 2.81 Å", "O2": "1 Ru at 1.82 Å and 5 K (1 at 2.72 and 4 at 2.81 Å)", "O3": "2 Ru at 2.00 Å (165° apart), 2 Ac at 2.70 Å and 2 K at 2.93 Å"}, "shortest_distances_of_other_pairs_Å": {"K–Ru": 3.39, "Ac–Ru": 3.5, "K–K": 3.86, "Ac–Ac": 3.97, "Ru–Ru": 3.97, "K–Ac": 3.98}, "lowest_mixture_of_other_formulas": [{"formula": "K3Ru2O6", "space_group": "R3", "share_of_atoms": 0.509, "formation_energy_eV_per_atom": -1.464, "structure_is_by_analogy": true}, {"formula": "Ac2RuO5", "space_group": "I4/m", "share_of_atoms": 0.259, "formation_energy_eV_per_atom": -2.787, "structure_is_by_analogy": true}, {"formula": "Ac4Ru6O19", "space_group": "I23", "share_of_atoms": 0.134, "formation_energy_eV_per_atom": -2.134, "structure_is_by_analogy": true}, {"formula": "K2RuO4", "space_group": "P2_1/c", "share_of_atoms": 0.097, "formation_energy_eV_per_atom": -1.506, "structure_is_by_analogy": true}], "energy_above_that_mixture_meV_per_atom": -50}, "notes_on_the_results": {"notes": ["Through its 12 O, Ac shares faces with 4 Ac and 8 Ru, and corners with 4 Ac. Through its 6 O, Ru shares faces with 4 Ac, and corners with 5 Ru (Ru–O–Ru 165 to 180°). That count leaves out K."]}, "run_times": {"relaxation_and_ground_state": ["The learned potential PET-MAD, first guess at the structure, which DFT may not use (12 atoms): 13 s on 4 vCPUs (AMD EPYC).", "r²SCAN single point, 5 runs (12 atoms): from 15 s (64 k-points, spin-polarised) to 46 s (243 k-points, spin-polarised, light settings) on 4 vCPUs (Intel Xeon), summing to 2.4 min.", "r²SCAN single point, 8 runs (spin-polarised): from 20 s to 44 s (both of those: 24 atoms, 100 k-points, light settings) on 16 vCPUs, summing to 3.7 min.", "r²SCAN relaxation, 2 runs (12 atoms, 256 k-points, spin-polarised): 57 s (7 steps) and 76 s (6 steps) on 16 vCPUs (Intel Xeon).", "r²SCAN single point with band energies (12 atoms, 675 k-points, bands at 157 k-points, spin-polarised): 92 s on 16 vCPUs (Intel Xeon).", "r²SCAN single point with density of states (12 atoms, 144 k-points, 1,152-point k-mesh for the density of states, spin-polarised): 38 s on 16 vCPUs (Intel Xeon).", "r²SCAN+SOC single point with density of states (12 atoms, 144 k-points, 1,152-point k-mesh for the density of states): 2.8 min on 16 vCPUs (Intel Xeon).", "Together these used 3.1 vCPU-hours."]}}